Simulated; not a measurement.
{"formula": "ZrZn2", "space_group": "Fd-3m", "property": "relaxed structure and ground state", "method": {"name": "PBE0", "program": "dft", "in_general": "The crystal is relaxed with density functional theory in a plane-wave PAW code, using PBE0, a hybrid functional with a quarter of exact exchange, with spin. DFT starts from a learned potential's guess (PET-MAD or PET-OMat) where that lies near the starting structure, and from the starting structure too where the guess goes far. A few collinear magnetic orders are tried wherever a moment survives, and the relaxation keeps the starting symmetry unless such an order lowers it. All this is at 0 K, for perfectly ordered crystals, without zero-point energy, spin–orbit coupling, a Hubbard U or long-range dispersion forces. Here r²SCAN relaxes each crystal first and searches its magnetic orders. PBE0 then relaxes it again on a coarser k-mesh, and its energy is corrected to the usual mesh by the change that r²SCAN shows between the two. In HSE06, where we tested it, that leaves an error of about 2 meV per atom in an insulator, and up to 20 in a metal. Where both functionals give a crystal no moments and a gap of over 0.15 eV, and r²SCAN shows that the coarser mesh displaces its structure, that is corrected in the same way.", "caveats": ["In a magnetic alloy or element, PBE0 has several states of the d orbitals, and one of lower symmetry may lie below this one. In our tests in HSE06 one did in four of eight such metals, by 0.04 to 0.21 eV per atom."]}, "notes": ["In a magnetic alloy or element, PBE0 has several states of the d orbitals, and one of lower symmetry may lie below this one. In our tests in HSE06 one did in four of eight such metals, by 0.04 to 0.21 eV per atom.", "PBE0 began from r²SCAN's result, and ran on a coarser k-mesh. Its energy is corrected to the usual mesh by the change that r²SCAN shows between the two, which in a metal leaves it uncertain by 5 to 20 meV per atom."], "structure": {"origin_choice": 2, "cell": {"a": 7.394}, "sites": [["Zr", "8a", 0.125, 0.125, 0.125], ["Zn", "16d", 0.5, 0.5, 0.5]], "relaxed_in": "PBE0", "starting_structure": "a measured one from the Crystallography Open Database", "before_relaxation": {"space_group": "Fd-3m", "origin_choice": 2, "cell": {"a": 7.397}, "sites": [["Zr", "8a", 0.125, 0.125, 0.125], ["Zn", "16d", 0.5, 0.5, 0.5]]}}, "values": {"volume_Å3_per_atom": 16.84, "density_g_per_cm3": 7.3, "formation_energy_eV_per_atom": -0.334, "band_gap_eV": 0.0, "magnetic_order": "ferromagnetic", "net_spin_moment_μB_per_formula_unit": 0.97, "largest_atomic_spin_moment_μB": 0.65}, "measured": ["Measured at an unlisted temperature: a = 7.397 Å (Schreurs et al., Materials Research Bulletin 24, 1141, 1989; COD 1540924). The relaxed volume is 0.1% smaller."], "notes_on_the_results": {"notes": ["Relaxed ZrZn₂: space group Fd-3m, 6 atoms in the primitive cell, 16.84 Å³ per atom, 7.30 g/cm³", "Neighbours: Zr has 12 Zn at 3.07 Å and 4 Zr at 3.20 Å. Zn has 6 Zn at 2.61 Å and 6 Zr at 3.07 Å [icosahedron].", "Formation energy: −0.334 eV per atom, from hcp Zr (space group P6_3/mmc) and hcp Zn (space group P6_3/mmc).", "Magnetism: ferromagnetic, with a net moment of 0.97 μB per formula unit (μ₀M = 0.224 T). The moments within atomic spheres, whose radii are about 0.4 of each atom's shortest bond and so grow with it, are Zr 0.65 μB. This order is the lowest that a search in r²SCAN found from seven collinear starts. In r²SCAN itself, the best order with opposed spins lies 51 meV per Zr above parallel spins.", "r²SCAN had relaxed the crystal to 16.57 Å³ per atom.", "Band gap (PBE0): none, so it is a metal."]}, "run_times": {"this_calculation": ["r²SCAN single point, 10 runs: from 4 s (6 atoms, 7×7×7 k-mesh, light settings) to 11 s (12 atoms, 256 k-points, spin-polarised, light settings) on 4 vCPUs (AMD EPYC), summing to 63 s.", "r²SCAN single point, 3 runs (spin-polarised): from 7 s (12 atoms, 216 k-points, light settings) to 14 s (24 atoms, 108 k-points, light settings) on 16 vCPUs, summing to 30 s.", "r²SCAN relaxation (6 atoms, 7×7×7 k-mesh, spin-polarised, 4 steps): 7 s on 4 vCPUs (AMD EPYC).", "r²SCAN relaxation (12 atoms, 196 k-points, spin-polarised, 5 steps): 9 s on 16 vCPUs (Intel Xeon).", "r²SCAN single point (6 atoms, 7×7×7 k-mesh, spin-polarised, light settings): 13 s on 4 vCPUs (AMD EPYC).", "PBE0 single point, 2 runs (spin-polarised): 32 s (6 atoms, 128 k-points) and 5.4 min (12 atoms, 64 k-points) on 16 vCPUs (AMD EPYC).", "PBE0 relaxation (6 atoms, 128 k-points, spin-polarised, 4 steps): 2.5 min on 16 vCPUs (Intel Xeon).", "Together these used 2.5 vCPU-hours."]}}